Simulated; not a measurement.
{"formula": "La2ZrS5", "space_group": "Pnma", "property": "an insulator's quasiparticle gap, as photoemission measures it", "method": {"name": "a repeat of G₀W₀, starting from the crystal as relaxed in r²SCAN", "program": "VASP 6.6.1", "settings": {"start": "r²SCAN"}, "as_run": ["G₀W₀ was repeated only on a coarser k-mesh and with the smaller bases, with no estimate of the repeat's own error. The corrections for finer meshes and for the largest basis are our DFT code's in both results, and are unchecked."], "by_quantity": ["band gap, least direct gap: G₀W₀ from r²SCAN"], "the_first_calculation_in_general": "One step of many-body perturbation theory corrects a starting functional's band edges for screened exchange and correlation. Excitons, phonons and spin–orbit coupling, which usually lower absorption edges, are left out. Started from r²SCAN it averaged 0.1 eV above 24 simple solids' measured gaps, and started from HSE06 0.3, scattering by 0.2. From r²SCAN, shallow filled d levels left gaps too narrow, by 1.4 eV in CuCl and 0.5 in ZnO, probably partly because our basis is incomplete. Our DFT code calculates the quasiparticle levels. Our own scripts extrapolate them in plane waves and k-points, interpolate the corrections onto the crystal's denser bands, and for heavy atoms may estimate spin–orbit coupling from its effect in r²SCAN."}, "notes": ["VASP repeated G₀W₀ from r²SCAN on the ground state's structure, with its own PAW files, on 2 k-points. VASP also repeated the runs that extrapolate the basis, up to a cutoff of 165 eV in the screening, on a coarse mesh. The corrections for finer meshes and higher cutoffs are our DFT code's."], "caution": "Some of these results are doubtful; see the notes after them.", "structure": {"cell": {"a": 11.599, "b": 8.224, "c": 7.445}, "sites": [["La", "8d", 0.1724, 0.0013, 0.0529], ["Zr", "4c", 0.0093, 0.25, 0.5729], ["S", "4c", 0.0046, 0.25, 0.9417], ["S", "4c", 0.19, 0.25, 0.3576], ["S", "4c", 0.2932, 0.25, 0.8368], ["S", "8d", 0.0762, 0.5339, 0.6739]], "relaxed_in": "r²SCAN", "starting_structure": "a measured one from the Crystallography Open Database"}, "values": {"band_gap_by_G₀W₀_from_r²SCAN_in_eV": 2.3, "least_direct_gap_by_G₀W₀_from_r²SCAN_in_eV": 2.3, "excess_of_the_least_direct_gap_over_the_band_gap_by_G₀W₀_from_r²SCAN_in_eV": 0}, "notes_on_the_results": {"notes": ["Band gap by G₀W₀: 2.30 eV with VASP's runs in place of those of our DFT code, against 2.26 from our DFT code alone.", "G₀W₀ was repeated only on a coarser k-mesh and with the smaller bases, with no estimate of the repeat's own error. The corrections for finer meshes and for the largest basis are our DFT code's in both results, and are unchecked."]}, "run_times": {"this_calculation": ["VASP, G₀W₀@r²SCAN quasiparticle energies with their ground state, 3 runs (32 atoms, 2 k-points): from 45 min (1,860 bands, 105 eV screening cutoff) to 1.9 h (3,540 bands, 165 eV screening cutoff) on 60 vCPUs, summing to 3.8 h."]}}